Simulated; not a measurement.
{"formula": "In2ThCl6", "space_group": "P2_1/c", "property": "electric field gradients and quadrupole couplings", "method": {"name": "r²SCAN+rVV10", "program": "dft", "known_error": "In our tests on 74 crystals, 83 quadrupole couplings of various elements lay typically 10% from the measured ones, and within 25% four times in five, though small ones can be far off."}, "notes": ["The gradients are for atoms at rest. Vzz is the tensor's principal value of largest size. A coupling is the size of eQVzz/h, for the isotope's tabulated quadrupole moment Q (Stone, IAEA, INDC(NDS)-0833, 2021). A site's number counts its element's sites in the structure's order.", "Spin–orbit coupling is left out, which can move the gradients at and beside In and Th. In our tests it moved some heavy elements' by next to nothing, and Bi's in Bi₂Se₃ by over half.", "We haven't compared a gradient at Th with measurement, so the known error doesn't cover it.", "The remaining notes are on the crystal's structure and ground state.", "The gap of a halide in r²SCAN+rVV10 is typically 25 to 35% too narrow, by our tests."], "caution": "Some of these results are doubtful; see the notes after them.", "structure": {"cell": {"a": 7.056, "b": 8.368, "c": 11.675, "beta": 123.93}, "sites": [["In", "4e", 0.2699, 0.0889, 0.7424], ["Th", "2a", 0, 0, 0], ["Cl", "4e", 0.1497, 0.0379, 0.2662], ["Cl", "4e", 0.2292, 0.7768, 0.5604], ["Cl", "4e", 0.3662, 0.1584, 0.0409]], "relaxed_in": "r²SCAN+rVV10", "starting_structure": "a calculated one from the Alexandria database"}, "values": {"sites": {"In": {"Vzz_1e21_V_per_m2": 0.48, "asymmetry": 0.35, "isotope": "115In", "quadrupole_coupling_size_MHz": 8.99, "highest_NQR_line_MHz": 1.48}, "Th": {"Vzz_1e21_V_per_m2": 5.34, "asymmetry": 0.54, "isotope": "229Th", "quadrupole_coupling_size_MHz": 402, "highest_NQR_line_MHz": 115}, "Cl1": {"Vzz_1e21_V_per_m2": 2.39, "asymmetry": 0.88, "Vzz_axis": "at 67° to its shortest bond (to Th)", "isotope": "35Cl", "quadrupole_coupling_size_MHz": 4.72, "highest_NQR_line_MHz": 2.65}, "Cl2": {"Vzz_1e21_V_per_m2": -2.98, "asymmetry": 0.42, "Vzz_axis": "at 74° to its shortest bond (to Th)", "isotope": "35Cl", "quadrupole_coupling_size_MHz": 5.88, "highest_NQR_line_MHz": 3.03}, "Cl3": {"Vzz_1e21_V_per_m2": -1.36, "asymmetry": 0.4, "Vzz_axis": "at 72° to its shortest bond (to Th)", "isotope": "35Cl", "quadrupole_coupling_size_MHz": 2.69, "highest_NQR_line_MHz": 1.38}}}, "ground_state": {"method": "r²SCAN+rVV10", "program": "dft", "energy_above_hull_meV_per_atom": 61, "magnetic_order": "none"}, "notes_on_the_results": {"notes": ["By Löwdin's projections, Cl1's p orbital along the axis of Vzz holds 1.76 electrons, and the two across it 1.81 each on average; Cl2's p orbital along the axis of Vzz holds 1.85 electrons, and the two across it 1.77 each on average; Cl3's p orbital along the axis of Vzz holds 1.81 electrons, and the two across it 1.78 each on average. These counts move charge from anions to cations, so they compare only between sites with like neighbours, and to about 0.03 electron. In our tests an imbalance of under 0.2 electron followed the gradient poorly.", "Where the asymmetry is near 1, Vzz's sign and axis say little.", "The remaining notes are on the crystal's structure and ground state.", "The crystal's relaxation moved far from the starting structure.", "The crystal lies 61 meV per atom above another structure of this formula, one built by analogy with a form of In₂ThBr₆, in space group C2/c."]}, "run_times": {"this_property": ["r²SCAN+rVV10 single point with electric field gradients (18 atoms, 72 k-points): 29 s on 16 vCPUs (Intel Xeon).", "r²SCAN+rVV10 single point (18 atoms, 72 k-points): 34 s on 16 vCPUs (Intel Xeon).", "Together these used 17 vCPU-minutes."]}}